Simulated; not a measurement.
{"property": "capture of carriers at a defect's level", "host": "germanium", "formula": "Ge", "space_group": "Fd-3m", "defect": "Ti on a site of Ge", "symbol": "Ti_Ge", "level": "(0/-1)", "series": ["Capture at the levels of Ti_Ge in germanium", "Capture at the (0/-1) level of Ti_Ge in germanium, alone and with a neighbouring defect", "Capture at the (0/-1) level of defects on a site of Ge in germanium", "Capture at the (0/-1) level of Ti on a group-IV site, in several hosts"], "method": "Every value is calculated by DFT, and not measured, in our plane-wave PAW DFT code. Each is under its method's name: the screened hybrid HSE06; DD-r²SCAN, which is r²SCAN with a share of 1/ε∞ = 0.065 of unscreened exact exchange; the middle-range hybrid HISS; or plain r²SCAN, whose gap is too narrow. The cell has 216 sites, on the measured lattice (at 298 K, doi:10.1107/S0021889875010965), with a shifted 2×2×2 k-mesh and smooth cutoffs centred on 360 eV (HSE06 and HISS) and 390 eV (DD-r²SCAN and r²SCAN). The defect's runs and the band edges take large frozen cores for Ge. Each charge's start came from a search of many sites, shapes and spins in r²SCAN and HSE06. HSE06 relaxed those starts. To find two states that a downhill path joins, one charge's structure is then given the other charge and relaxed. Each method relaxed both states at those spins, and followed each along the line through the minima, with closed shells kept unpolarised. Lower electronic states were searched for at both minima's structures, and not at the other points. The points take a looser SCF tolerance than the default, which moved a test's energy by under 0.2 meV. Where the carrier leaves its orbital on the defect, the difference of the two curves is extended as a straight line. Levels have Kumagai and Oba's correction (Phys. Rev. B 89, 195205), and count from that method's own band edges. Cross-sections follow Alkauskas, Yan and Van de Walle (Phys. Rev. B 90, 075202), on each method's anharmonic curves. All take HSE06's electron–phonon coupling with the bands within 26 meV of the edge, uncorrected for the cell's charge, and a point charge's Sommerfeld factor at HSE06's harmonic mean mass. That analysis is by our own code. There is no spin–orbit coupling, dispersion term, vibrational entropy or narrowing of the gap by vibrations.", "lab_check": {"result": "This kind missed most of the marks that were set before it was compared with measurements. Only its levels passed. The figures are HSE06's, mostly for Si, Ge and GaN, and no gate oxide or silicon nitride was checked.", "levels": "Passed in HSE06 and DD-r²SCAN, and missed in the other two. 55 of 57 were found, and missed by 0.13 eV on average (10% of the gap), and by up to 0.67. DD-r²SCAN's missed by 0.13, HISS's by 0.18 and r²SCAN's by 0.28. Differences within a host missed by 0.14 eV, which is 90% of their mean size, though those over 0.2 eV had the right sign in 93% of pairs. The only three in oxides (Ga₂O₃ and ZnO) were all about 0.4 eV too shallow (34 to 71% of their depth). HSE06's gaps of GaN and AlN are 8% too narrow, and the other hybrids' 5 to 16% too wide. Oxides' gaps may be further off.", "relaxation_energies": "Missed. 20 were too large by 0.17 eV on average (53% of the measured mean), as an offset and not a factor, and the other hybrids' were larger still. In GaN about 0.07 eV of that comes from how the measured ones are defined. Changes within a host were good to 28%, and those over 0.1 eV had the right sign in 96% of pairs. Ten phonon energies were 37% too low, largely as they leave out the ions beyond the cell.", "light": "Missed. All 16 energies were too low, by 0.45 eV on average (17%; DD-r²SCAN's missed by 12% and HISS's by 11%) and by up to 1.3 in ZnO, though changes over 0.2 eV within a host all had the right sign. Ten widths in GaN were within 11% on average, but their order was unreliable.", "cross_sections": "Missed badly. 30 of 44 got a value. The 16 that release under three times their relaxation energy were off by a median factor of 10, and by up to 10⁵. The other 14 were off by a median factor of about 6,000, and by up to 10¹⁰ or more, nearly all too low, as were all 7 at attractive centres.", "barriers": "Missed. The cross-sections' own had a value for only 11, which missed by 0.02 eV on average, or as much as their size. Of the 16 classical barriers on the curves, 8 were under 0.1 eV, and the rest were 0.12 to 2.3 eV. So a high barrier or a small cross-section here doesn't show that the real capture is slow."}, "known_error": "A random sample, of 69 levels of 25 defects, was repeated in HSE06 in a cell about twice as large, at one k-point. In gaps over 2 eV the levels moved by 0.3% of the gap on average, the relaxation energies by 1.5% of their mean and the barriers by 5% of theirs. In narrower gaps those were 1.3%, 7% and 27%, the last mostly in a few cases. Cross-sections typically moved under twofold, but at worst by over 10⁵ (in Ge). By the later, fuller set of those repeats, about one in nine distances between the minima, and one in seven Huang–Rhys factors, moved by 10% or more. Searching 26 crossings in all coordinates changed their barriers by about 20% of their mean, and lowered 5 by over 0.1 eV. In a small cell, VASP's HSE06 repeated 172 sums of the two relaxation energies to 0.3% of their mean in the wider gaps, and to 0.5% in the narrower. In one more it ended in another electronic state, and was 55% higher. A barrier that rests on an extended curve is rough. Searching 47 defects again, with three times the random moves, found a state that was over 0.1 eV lower at 5 of their 154 stable charges (3%), all in oxides.", "definitions": "Q is the mass-weighted distance along the straight line from the higher charge's minimum (x = 0) to the lower's (x = 1). A charge's relaxation energy is its energy at the other's structure above its own minimum. Its phonon energy is from the cell's curvature along Q about that minimum, and its Huang–Rhys factor counts the phonons in its relaxation. A barrier on the curves is the least classical energy at which the two states meet, with the carrier at its band's edge. Tunnelling or a crossing off the line can make a real activation energy far lower, and a repulsive centre's field adds to it. Marcus's is (released − λ)²/4λ, for the mean relaxation energy λ, where the two are within twofold. A capture is inverted if it releases more than the final charge's relaxation energy. Light's energies are vertical ones, between the level and that band's edge. They're given where they lie in the gap and both charges keep the carrier on the defect, and don't show that it glows. A width is at half height, for a Gaussian. It takes one vibration along the line for all those in the cell, and so is narrower than they would give wherever soft and stiff ones both take part. A cross-section is for direct capture by many phonons alone, into one final structure, and is the coefficient over √(3kT/m), with the density-of-states mass. It leaves out capture through excited or hydrogen-like states, other vibrations, Auger capture and light, so a real one can be far larger. The carrier is taken to be in its band, though many oxides trap holes by themselves. A host's atom between the sites, with an empty site beside it, has sometimes just swung aside by about 1 Å, with its bonds whole. A small v is a vacancy.", "band_gap_eV": {"HSE06": 0.79, "DD-r²SCAN": 0.7, "HISS": 1.06, "r²SCAN": 0.45}, "level_above_valence_band_eV": {"HSE06": 0.37, "DD-r²SCAN": 0.43, "HISS": 0.31, "r²SCAN": 0.36}, "distance_between_the_minima_u½Å": {"HSE06": 1.09, "DD-r²SCAN": 1.01, "HISS": 1.11, "r²SCAN": 0.95}, "longest_move_of_an_atom_Å": {"HSE06": 0.02, "DD-r²SCAN": 0.02, "HISS": 0.02, "r²SCAN": 0.02}, "states": [{"charge": 0, "net_spin_μB": 0, "structure_in_HSE06": "One Ti lies on a 4-fold site of Ge, with 4 Ge at 2.52 Å.", "relaxation_energy_eV": {"HSE06": 0.03, "DD-r²SCAN": 0.03, "HISS": 0.04, "r²SCAN": 0.03}, "phonon_energy_meV": {"HSE06": 15, "DD-r²SCAN": 16, "HISS": 17, "r²SCAN": 16}, "Huang_Rhys_factor": {"HSE06": 2.2, "DD-r²SCAN": 1.9, "HISS": 2.4, "r²SCAN": 1.7}}, {"charge": -1, "net_spin_μB": 1, "structure_in_HSE06": "One Ti lies on a 4-fold site of Ge, with 4 Ge at 2.52 Å.", "relaxation_energy_eV": {"HSE06": 0.03, "DD-r²SCAN": 0.03, "HISS": 0.04, "r²SCAN": 0.03}, "phonon_energy_meV": {"HSE06": 15, "DD-r²SCAN": 16, "HISS": 16, "r²SCAN": 16}, "Huang_Rhys_factor": {"HSE06": 2.1, "DD-r²SCAN": 1.9, "HISS": 2.4, "r²SCAN": 1.7}}], "electron_capture": {"reaction": "Ti_Ge(0) + e⁻ → Ti_Ge(-1)", "centre": "neutral", "energy_released_eV": {"HSE06": 0.42, "DD-r²SCAN": 0.28, "HISS": 0.76, "r²SCAN": 0.08}, "barrier_rests_on_an_extended_curve_in": "HSE06 and HISS", "barrier_on_the_curves_eV": {"HSE06": 1.23, "DD-r²SCAN": 0.58, "HISS": "over 2.5", "r²SCAN": 0.03}, "Marcus's_barrier_eV": {"HSE06": 1.12, "DD-r²SCAN": 0.52, "HISS": "over 2.5", "r²SCAN": 0.03}, "emitted_light_eV": {"HSE06": 0.38, "DD-r²SCAN": 0.25, "HISS": 0.72, "r²SCAN": 0.06}, "its_width_at_0_K_eV": {"HSE06": 0.05, "DD-r²SCAN": 0.05, "HISS": 0.06}, "absorbed_light_that_frees_the_carrier_eV": {"HSE06": 0.45, "DD-r²SCAN": 0.31, "HISS": 0.8, "r²SCAN": 0.11}, "doubts_on_the_cross_section": "In HSE06 the capture releases over three times its relaxation energy, where one vibration gives far too little, and other routes usually take over. The coupling along the line is very weak, as it is where symmetry forbids it, so other vibrations, or a band just past the edge, may carry the capture. The coupling is that of one of several orbitals of nearly the same energy, so the carrier's own may differ.", "direct_multiphonon_cross_section_at_300_K_cm²": {"HSE06": "under 1e-24", "DD-r²SCAN": "under 1e-24", "HISS": "under 1e-24", "r²SCAN": 3e-20}, "in_HSE06": {"coupling_eV_per_u½Å": 0.0001, "coupling_taken_at": "Ti_Ge(0)", "Sommerfeld_factor_at_300_K": 1.0}}, "hole_capture": {"reaction": "Ti_Ge(-1) + h⁺ → Ti_Ge(0)", "centre": "attractive", "energy_released_eV": {"HSE06": 0.37, "DD-r²SCAN": 0.43, "HISS": 0.31, "r²SCAN": 0.36}, "barrier_on_the_curves_eV": {"HSE06": 0.82, "DD-r²SCAN": 1.27, "HISS": 0.42, "r²SCAN": 1.05}, "Marcus's_barrier_eV": {"HSE06": 0.88, "DD-r²SCAN": 1.34, "HISS": 0.45, "r²SCAN": 1.06}, "emitted_light_eV": {"HSE06": 0.34, "DD-r²SCAN": 0.4, "HISS": 0.27, "r²SCAN": 0.34}, "its_width_at_0_K_eV": {"HSE06": 0.05, "DD-r²SCAN": 0.05, "HISS": 0.06, "r²SCAN": 0.05}, "absorbed_light_that_frees_the_carrier_eV": {"HSE06": 0.41, "DD-r²SCAN": 0.46, "HISS": 0.35, "r²SCAN": 0.39}, "no_cross_section": "No usable electron–phonon coupling was obtained."}, "agreement_between_methods": {"the_level_lies": {"in the gap's lower half": "HSE06 and HISS", "in the gap's upper half": "DD-r²SCAN and r²SCAN"}, "the_lower_barrier_on_the_curves_is": {"the hole's": "HSE06 and HISS", "the electron's": "DD-r²SCAN and r²SCAN"}, "the_electron's_capture_is": {"inverted": "HSE06, DD-r²SCAN, HISS and r²SCAN"}, "the_hole's_capture_is": {"inverted": "HSE06, DD-r²SCAN, HISS and r²SCAN"}, "range_of_λ_among_the_hybrids_as_percent_of_its_mean": 31}, "atoms_in_HSE06": {"orbital_that_takes_the_carrier": "By Löwdin's projections at x = 0.5 and one k-point, which can make like atoms differ, it has 86% on Ti1 (mostly d), and 1% on the half of the atoms that is furthest from the defect.", "bonds_and_near_distances_that_change_most_Å_from_0_to_-1": ["Ge4–Ge9 2.446 → 2.433", "Ge3–Ge5 2.446 → 2.433", "Ge2–Ge10 2.446 → 2.433", "Ge8–Ge1 2.446 → 2.433", "Ge6–Ge2 2.446 → 2.433", "Ge12–Ge4 2.446 → 2.433"], "columns": "atom | place at x = 0, in Å from the defect's middle | move to x = 1, in Å | moments at x = 0 and 1, in μB", "nearest_atoms": ["Ti1 | 0.00 0.00 0.00 | 0.00 0.00 0.00 | 0.00 0.91", "Ge1 | -1.45 -1.45 1.45 | -0.02 0.01 -0.01 | 0.00 0.02", "Ge2 | 1.45 -1.45 -1.45 | 0.02 0.01 0.01 | 0.00 0.02", "Ge3 | -1.45 1.45 -1.45 | -0.02 -0.01 0.01 | 0.00 0.02", "Ge4 | 1.45 1.45 1.45 | 0.02 -0.01 -0.01 | 0.00 0.02", "Ge5 | -2.85 0.01 -2.85 | -0.01 0.02 0.00 | 0.00 0.00", "Ge6 | 2.85 -2.85 0.00 | 0.01 0.00 -0.02 | 0.00 0.00", "Ge7 | 0.00 -2.85 2.85 | -0.01 0.01 -0.01 | 0.00 0.00", "Ge8 | -2.85 0.00 2.85 | -0.01 -0.02 0.00 | 0.00 0.00", "Ge9 | 2.85 0.00 2.85 | 0.01 0.02 0.00 | 0.00 0.00", "Ge10 | 2.85 0.00 -2.85 | 0.01 -0.02 0.00 | 0.00 0.00", "Ge11 | 0.00 2.85 -2.85 | -0.01 -0.01 0.01 | 0.00 0.00", "Ge12 | 2.85 2.85 0.00 | 0.01 0.00 0.02 | 0.00 0.00"]}, "curves_in_HSE06": {"columns": "x | Q in u½Å | the cell's energy in eV above its own minimum, of Ti_Ge(0) | of Ti_Ge(-1). Brackets mark a point that the curve leaves out, as one charge's electrons are changing their state there or before it, and a dash one that wasn't obtained.", "points": ["-9.08 | -9.85 | 2.591 | –", "-6.61 | -7.17 | 1.394 | –", "-4.29 | -4.66 | 0.595 | (0.822)", "-2.06 | -2.23 | 0.138 | 0.301", "0.00 | 0.00 | 0.000 | 0.033", "0.50 | 0.54 | 0.008 | 0.008", "1.00 | 1.09 | 0.033 | 0.000", "3.07 | 3.33 | 0.315 | 0.142", "5.26 | 5.71 | 0.928 | 0.603", "7.47 | 8.11 | 1.882 | 1.402", "9.79 | 10.63 | 3.242 | 2.600"]}, "host_crystal": {"primitive_cell_Å": ["0.0000 2.8289 -2.8289", "-2.8285 -2.8288 0.0000", "0.0000 2.8289 2.8289"], "supercell_matrix": [[3, 6, 3], [3, 0, 3], [3, 0, -3]], "nearest_image_Å": 17, "means_over_directions_in_HSE06": {"optical_permittivity": 15.36, "static_permittivity": 15.4}, "masses_of_one_band_and_valley_in_HSE06": {"electron": {"density_of_states": 0.21, "harmonic_mean": 0.12}, "hole": {"density_of_states": 0.39, "harmonic_mean": 0.077}}}, "run_times": ["HSE06 relaxation and search for lower electronic states in our DFT code, 3 runs (216 atoms): 34 to 64 s each on one H200.", "HSE06 in our DFT code: both charges' relaxations, the points of both curves, and the searches for lower electronic states (216 atoms): 450 s on one H200.", "HSE06 relaxation of the perfect supercell, and band edges in the primitive cell, in our DFT code (216 atoms): 15 s on one H100.", "HSE06 electron–phonon couplings with the band edges in our DFT code (216 atoms): 91 s on one H100.", "DD-r²SCAN in our DFT code: both charges' relaxations, the points of both curves, and the searches for lower electronic states (216 atoms): 516 s on one H200.", "DD-r²SCAN relaxation of the perfect supercell, and band edges in the primitive cell, in our DFT code (216 atoms): 21 s on one H200.", "HISS in our DFT code: both charges' relaxations, the points of both curves, and the searches for lower electronic states (216 atoms): 572 s on one H200.", "HISS relaxation of the perfect supercell, and band edges in the primitive cell, in our DFT code (216 atoms): 36 s on one H200.", "r²SCAN in our DFT code: both charges' relaxations, the points of both curves, and the searches for lower electronic states (216 atoms): 2,087 s on 32 vCPUs (AMD EPYC).", "r²SCAN relaxation of the perfect supercell, and band edges in the primitive cell, in our DFT code (216 atoms): 46 s on 32 vCPUs (AMD EPYC)."]}